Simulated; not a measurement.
{"formula": "AlN", "space_group": "P4_2/mnm", "property": "relaxed structure and formation energy", "method": {"name": "r²SCAN", "program": "dft", "known_error": "On compounds other than oxides and halides in our tests, it missed measured formation enthalpies by 0.06 eV per atom and volumes by 1.6% on average. Its competing phases and elements may have used any of our builds. Put on one zero, their energies agreed within 0.13 meV per atom in nine of ten, but about one magnetic run in fifty ended in another state."}, "notes": ["A learned potential took the relaxation's first steps, and DFT finished it. No distortion of lower symmetry was looked for, except any that an order of spins or orbitals brings, so the crystal may be unstable against one.", "The hull is built from a list of measured and predicted phases of these elements, in the same method. Most of those were relaxed by a learned potential and then loosely by DFT, which in a few left the potential's cell as it was.", "The formation energy is relative to fcc Al and N₂ molecules.", "The gap in r²SCAN is typically 20 to 30% too narrow, by our tests."], "values": {"formation_energy_eV_per_atom": -1.599, "energy_above_hull_meV_per_atom": 33, "cohesive_energy_eV_per_atom": 5.79, "band_gap_eV": 4.48, "gap_is_direct": true, "least_direct_gap_eV": 4.48, "density_g_per_cm3": 3.14, "volume_Å3_per_atom": 10.83, "magnetic_order": "none", "dimensions_of_bonding": 3, "is_polar": false, "nearest_neighbours_Å": {"Al–N": 1.86}, "neighbours": {"Al": "4 N (2 at 1.86 and 2 at 1.91 Å) and 1 Al at 2.64 Å [AlN₄ tetrahedron, angles 93 to 113°]", "N": "4 Al (2 at 1.86 and 2 at 1.91 Å)"}, "lowest_mixture_of_other_formulas": [{"formula": "N2", "space_group": "Pa-3", "share_of_atoms": 0.5, "formation_energy_eV_per_atom": -0.016, "structure_is_from": "the Materials Project"}, {"formula": "Al", "share_of_atoms": 0.5}], "energy_above_that_mixture_meV_per_atom": -1591}, "measured": ["Measured on AlN (phase not stated): band gap 6.2 eV (extrapolated to 0 K, Varshni fit).", "Measured on AlN (phase not stated): band gap 6.2 eV (298 K, second group's measurement, ±0.1 eV, optical absorption).", "Measured on AlN (P63mc): band gap 6.28 eV.", "Measured on AlN (hexagonal, P63mc): cohesive energy 5.8 eV per atom (atomization energy from thermochemical data at 298 K).", "Measured on AlN (wurtzite, P63mc): cohesive energy 5.8 eV per atom.", "Measured on AlN (P63mc): cohesive energy 5.85 eV per atom (with the zero-point energy taken out).", "Measured on AlN (wurtzite, P63mc): density 3.25 g/cm³ (300 K).", "Measured on AlN (P63mc): formation enthalpy -318 kJ/mol (298 K, Kubaschewski thermochemical tables).", "Measured on AlN (P63mc): formation enthalpy -76.5 kcal/mol (298 K).", "Measured on AlN (hexagonal, P63mc): formation enthalpy -318 kJ/mol, or -1.648 eV/atom (298 K).", "Measured on AlN (F-43m): smallest direct gap 5.93 eV (film, spectroscopic ellipsometry).", "Measured on AlN (P63mc): volume 10.43 Å³/atom (diffraction)."], "structure": {"cell": {"a": 5.286, "c": 3.1}, "sites": [["Al", "4f", 0.1768, 0.1768, 0], ["N", "4g", 0.1848, 0.8152, 0]], "relaxed_in": "r²SCAN", "before_relaxation": {"source": "a calculated one from the Open Quantum Materials Database", "space_group": "P4_2/mnm", "cell": {"a": 5.287, "c": 3.109}, "sites": [["Al", "4f", 0.1771, 0.1771, 0], ["N", "4g", 0.1851, 0.8149, 0]]}}, "notes_on_the_results": {"notes": ["Through its 4 N, Al shares an edge with 1 Al, and corners with 10 Al (Al–N–Al 113 to 114°).", "The crystal lies 33 meV per atom above another structure of this formula, a measured one (COD 9008860) in space group P6_3mc. That structure has a formation energy of −1.631 eV per atom and 10.4 Å³ per atom, and is listed with 4 atoms in its primitive cell. On its own mesh of k-points, that structure's gap is 4.9 eV in r²SCAN.", "No moments survive from a start with parallel spins.", "The band gap is direct, at Γ. The valence bands are as high at a point near k = (0.07, 0.07, 0), to within 0.01 eV. Here k is in the reciprocal axes of the conventional cell."]}, "run_times": {"relaxation_and_ground_state": ["The learned potential PET-MAD, first guess at the structure, which DFT may not use (8 atoms): 15 s on 4 vCPUs (Intel Xeon).", "r²SCAN single point, 2 runs (8 atoms): 7 s (400 k-points) and 13 s (90 k-points, spin-polarised) on 4 vCPUs (AMD EPYC).", "r²SCAN relaxation (8 atoms, 90 k-points, 4 steps): 14 s on 4 vCPUs (AMD EPYC).", "r²SCAN single point with band energies, 4 runs (8 atoms, 90 k-points): from 4 s (bands at 3 k-points) to 7 s (bands at 74 k-points) on 4 vCPUs (AMD EPYC), summing to 20 s.", "Together these used 4.6 vCPU-minutes."]}}